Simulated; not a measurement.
{"formula": "Sc2CuSb", "space_group": "Amm2", "property": "orbital make-up of the electronic states", "method": {"name": "r²SCAN, with Löwdin's projections of the states", "program": "our DFT code", "known_error": "In our tests on 61 crystals, our DFT code and VASP agreed within 0.05 eV on a centre and 1 point on a share nine times in ten, but another choice of orbitals often changes a share by 10 to 60% of itself, and typically moves a centre by 0.1 eV, or by 0.3 for an early metal's d and 0.7 for a metal's p."}, "notes": ["Our DFT code projects the states on free atoms' orbitals, made orthogonal by Löwdin's method, and our own script averages over energy, so counts and shares are approximate.", "A shell's centre is the mean energy of the middle 80% of its filled states, over all its element's atoms, and its marks are the means around their 10% and 90% points. Its count includes its share of the bonds, so a formally empty shell has one too.", "Energies are from the Fermi level, and states are counted down to −12 eV, or −17 for Sc 3d, Sb 5s and Sb 5p. A shell may have gaps between its marks, so its centre is a mean and needn't be a level. Weight in a distant band can pull a mark far out, and the centre too.", "Densities of states are of both spins, and are converged to about 5%, except beside narrow peaks and in dips. Those at the Fermi level are averaged over about 0.1 eV, so beside a steep edge they take in its tail.", "The rest of the states lies in shells that aren't named, such as most elements' outer s, or in no orbital, as between the atoms. Most metals' empty p shells aren't projected on, so their neighbours' counts and shares take in part of that weight.", "The d shell of Sc is wide enough to take in part of the neighbours' states, so its weight in the filled states and at the Fermi level can be too high.", "These states are calculated without spin–orbit coupling, which would split Sb 5p."], "caution": "The crystal's structure or ground state is in some doubt; see the notes after the results.", "values": {"filled_shells": {"Sc 3d": {"electrons_per_atom": 1.9, "centre_eV": -1.77, "lower_mark_eV": -5.2, "upper_mark_eV": -0.2}, "Cu 3d": {"electrons_per_atom": 9.7, "centre_eV": -3.32, "lower_mark_eV": -4.0, "upper_mark_eV": -2.6}, "Sb 5s": {"electrons_per_atom": 1.6, "centre_eV": -10.33, "lower_mark_eV": -11.0, "upper_mark_eV": -6.8}, "Sb 5p": {"electrons_per_atom": 4.1, "centre_eV": -3.5, "lower_mark_eV": -5.4, "upper_mark_eV": -1.4}}, "states_at_the_fermi_level_per_eV_per_atom": 0.68, "mean_states_per_eV_per_atom_in_ranges_from_the_fermi_level": {"−1.5 to 0 eV": 0.56, "−0.3 to 0 eV": 0.63, "0 to 0.3 eV": 0.82, "0 to 1.5 eV": 0.74}, "shares_at_the_fermi_level_percent": {"Sc 3d": 79, "Cu 3d": 4, "Sb 5p": 2, "the rest": 14}, "states_at_the_fermi_level_per_eV_per_atom_of_its_element": {"Sc 3d": 1.07, "Cu 3d": 0.12, "Sb 5s": 0.006, "Sb 5p": 0.065}}, "structure": {"cell": {"a": 4, "b": 3.94, "c": 10.535}, "sites": [["Sc", "2a", 0, 0, 0], ["Sc", "2b", 0.5, 0, 0.2954], ["Cu", "2a", 0, 0, 0.7415], ["Sb", "2b", 0.5, 0, 0.5778]], "relaxed_in": "r²SCAN", "starting_structure": "a calculated one from the Alexandria database"}, "ground_state": {"method": "r²SCAN", "program": "our DFT code", "energy_above_hull_meV_per_atom": 88, "magnetic_order": "ferromagnetic", "kind_of_order_is_decided_in_this_method": false}, "notes_on_the_results": {"notes": ["Within 1.5 eV of the Fermi level the density of states, per eV and atom and averaged over about 0.1 eV, is highest (0.97) at the lower end of that range. Within 1.5 eV of the Fermi level it is lowest (0.36) at −0.85 eV.", "The remaining notes are on the crystal's structure and ground state.", "The magnetic order is undecided, since the lowest states are too close to rank with confidence. DFT often gives a metal weak moments that the real one lacks, so this one's may not be real."]}, "run_times": {"this_property": ["Our DFT code, r²SCAN single point with density of states (4 atoms, 900 k-points, 5,508-point k-mesh for the density of states, spin-polarised): 65 s on 16 vCPUs (Intel Xeon)."]}}